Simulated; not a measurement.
{"formula": "Ag2ZrIn", "space_group": "P4mm", "property": "relaxed structure and formation energy", "method": {"name": "r²SCAN", "program": "dft", "known_error": "On alloys and other crystals with few anions or none in our tests, it missed measured formation enthalpies by 0.05 eV per atom and volumes by 1.5% on average. Its competing phases and elements may have used any of our builds. Put on one zero, their energies agreed within 0.13 meV per atom in nine of ten, but about one magnetic run in fifty ended in another state."}, "notes": ["A learned potential took the relaxation's first steps, and DFT finished it. No distortion of lower symmetry was looked for, except any that an order of spins or orbitals brings, so the crystal may be unstable against one.", "The hull is built from a list of measured and predicted phases of these elements, in the same method. Most of those were relaxed by a learned potential and then loosely by DFT, which in a few left the potential's cell as it was.", "In our tests the cohesive energies of 22 transition metals missed by 0.4 eV per atom on average, and a compound carries its elements' errors in proportion.", "The states at the Fermi level are averaged over about 0.1 eV.", "A label such as Ag1 counts that element's sites, in the structure's order.", "The formation energy is relative to fcc Ag, ω-Zr (lower in r²SCAN than its usual form) and tetragonal In."], "values": {"formation_energy_eV_per_atom": -0.118, "energy_above_hull_meV_per_atom": 99, "cohesive_energy_eV_per_atom": 3.58, "band_gap_eV": 0.0, "states_at_fermi_level_per_eV_per_atom": 0.58, "unenhanced_sommerfeld_coefficient_mJ_per_K2_per_mol_of_atoms": 1.37, "density_g_per_cm3": 8.9, "volume_Å3_per_atom": 19.67, "magnetic_order": "none", "list_of_orders": [{"order": "parallel spins", "energy_meV_per_magnetic_atom": -0.8}, {"order": "no moments", "energy_meV_per_magnetic_atom": 0}], "dimensions_of_bonding": 3, "is_polar": true, "nearest_neighbours_Å": {"Ag–Ag": 2.87, "Ag–In": 2.95, "Ag–Zr": 3.0}, "neighbours": {"Ag1": "8 Ag (4 at 2.87 and 4 at 3.18 Å) and 4 In at 2.95 Å [cuboctahedron]", "Ag2": "8 Ag (4 at 2.87 and 4 at 3.18 Å) and 4 Zr at 3.00 Å [cuboctahedron]", "Zr": "4 Ag at 3.00 Å, 4 In at 3.09 Å and 4 Zr at 3.18 Å [cuboctahedron]", "In": "4 Ag at 2.95 Å, 4 Zr at 3.09 Å and 4 In at 3.18 Å [cuboctahedron]"}, "lowest_mixture_of_other_formulas": [{"formula": "ZrIn", "space_group": "P4/mmm", "share_of_atoms": 0.5, "formation_energy_eV_per_atom": -0.434, "structure_is_from": "the Materials Project"}, {"formula": "Ag", "share_of_atoms": 0.5}], "energy_above_that_mixture_meV_per_atom": 99}, "structure": {"cell": {"a": 3.182, "c": 7.774}, "sites": [["Ag", "1a", 0, 0, 0], ["Ag", "1b", 0.5, 0.5, 0.2282], ["Zr", "1a", 0, 0, 0.4826], ["In", "1b", 0.5, 0.5, 0.7554]], "relaxed_in": "r²SCAN", "before_relaxation": {"source": "a calculated one from the Alexandria database", "space_group": "P4mm", "cell": {"a": 3.181, "c": 7.963}, "sites": [["Ag", "1a", 0, 0, 0], ["Ag", "1b", 0.5, 0.5, 0.2321], ["Zr", "1a", 0, 0, 0.4832], ["In", "1b", 0.5, 0.5, 0.7546]]}}, "notes_on_the_results": {"notes": ["Another structure of this formula, one built by analogy in space group Fm-3m, lies 39 meV per atom below the crystal. That structure has a formation energy of −0.157 eV per atom and 19.3 Å³ per atom, and is listed with 4 atoms in its primitive cell. On its own mesh of k-points, that structure's gap is zero in r²SCAN.", "This is the lowest state found from seven collinear starts. The list's distances and energies, per Zr, are from rougher runs with fewer k-points, on the structure relaxed from parallel spins. With the two compared states relaxed and with the full k-points, the lowest of them loses its moments."]}, "run_times": {"relaxation_and_ground_state": ["The learned potential PET-MAD, first guess at the structure, which DFT may not use (4 atoms): 10 s on 4 vCPUs (AMD EPYC).", "r²SCAN single point, 11 runs: from 6 s (4 atoms, 384 k-points, light settings) to 34 s (8 atoms, 256 k-points, spin-polarised, light settings) on 4 vCPUs (Intel Xeon), summing to 3.0 min.", "r²SCAN relaxation, 2 runs (4 atoms, 486 k-points, spin-polarised, 6 steps): 39 to 47 s each on 4 vCPUs (Intel Xeon).", "r²SCAN relaxation, 5 runs (4 atoms, 2,700 k-points, 6 steps): from 19 s to 69 s (both of those: spin-polarised) on 16 vCPUs, summing to 3.2 min.", "r²SCAN single point with band energies (4 atoms, 576 k-points, bands at 256 k-points): 29 s on 4 vCPUs (Intel Xeon).", "Together these used 72 vCPU-minutes."]}}